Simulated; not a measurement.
{"formula": "CaSiO3", "space_group": "Imma", "property": "relaxed structure and formation energy", "method": {"name": "r²SCAN", "program": "dft", "known_error": "On oxides and halides in our tests, it missed measured formation enthalpies by 0.07 eV per atom and volumes by 1% on average. Its competing phases and elements may have used any of our builds. Put on one zero, their energies agreed within 0.13 meV per atom in nine of ten, but about one magnetic run in fifty ended in another state."}, "notes": ["The hull is built from a list of measured and predicted phases of these elements, in the same method. Most of those were relaxed by a learned potential and then loosely by DFT, which in a few left the potential's cell as it was.", "A label such as O1 counts that element's sites, in the structure's order.", "The formation energy is relative to fcc Ca, diamond Si and O₂ molecules.", "The gap in r²SCAN is typically 20 to 30% too narrow, by our tests."], "values": {"formation_energy_eV_per_atom": -3.083, "energy_above_hull_meV_per_atom": 194, "cohesive_energy_eV_per_atom": 6.14, "band_gap_eV": 5.02, "gap_is_direct": true, "least_direct_gap_eV": 5.02, "density_g_per_cm3": 4.24, "volume_Å3_per_atom": 9.11, "magnetic_order": "none", "dimensions_of_bonding": 3, "is_polar": false, "nearest_neighbours_Å": {"Si–O": 1.79, "Ca–O": 2.38}, "neighbours": {"Ca": "12 O at 2.38 to 2.68 Å [CaO₁₂ cuboctahedron]", "Si": "6 O at 1.79 Å [SiO₆ octahedron]", "O1": "2 Si at 1.79 Å (170° apart) and 4 Ca (1 at 2.38, 2 at 2.53 and 1 at 2.68 Å)", "O2": "2 Si at 1.79 Å (173° apart) and 4 Ca (2 at 2.45 and 2 at 2.60 Å)"}, "shortest_distances_of_other_pairs_Å": {"Ca–Si": 3.09, "Ca–Ca": 3.56, "Si–Si": 3.56}, "lowest_mixture_of_other_formulas": [{"formula": "Ca3Si2O7", "space_group": "Ima2", "share_of_atoms": 0.8, "formation_energy_eV_per_atom": -3.306, "structure_is_from": "the Materials Project"}, {"formula": "SiO2", "space_group": "P3_221", "share_of_atoms": 0.2, "formation_energy_eV_per_atom": -3.021, "structure_is_from": "the Materials Project"}], "energy_above_that_mixture_meV_per_atom": 166}, "measured": ["Measured on CaSiO3 (phase not stated): density 2905 kg/m³.", "Measured on CaSiO3 (wollastonite, P-1): density 2.909 g/cm³ (at STP).", "Measured on CaSiO3 (β (wollastonite), P-1): density 2.92 g/cm³.", "Measured on CaSiO3 (triclinic, P-1): formation enthalpy -1635 kJ/mol.", "Measured on CaSiO3 (wollastonite, P-1): formation enthalpy -1630 kJ/mol, or -3.379 eV/atom (298 K, derived from reaction equilibria, phase equilibrium experiments).", "Measured on CaSiO3 (P-1): formation enthalpy -1635 kJ/mol (298 K, Kubaschewski's thermochemical tables).", "Measured on CaSiO3 (P-1): volume 13.36 Å³/atom (diffraction).", "Measured on CaSiO3 (P-1): volume 13.26 Å³/atom (diffraction)."], "structure": {"cell": {"a": 5.05, "b": 7.124, "c": 5.062}, "sites": [["Ca", "4e", 0, 0.25, 0.5005], ["Si", "4a", 0, 0, 0], ["O", "4e", 0, 0.25, 0.0295], ["O", "8g", 0.25, 0.515, 0.25]], "relaxed_in": "r²SCAN", "before_relaxation": {"source": "a guess, made by putting other elements into a known structure and scaling its cell", "space_group": "Pnma", "cell": {"a": 5.119, "b": 7.163, "c": 4.961}, "sites": [["Ca", "4c", 0.056, 0.25, 0.4859], ["Si", "4a", 0, 0, 0], ["O", "4c", 0.4665, 0.25, 0.6018], ["O", "8d", 0.2013, 0.5526, 0.6962]]}}, "notes_on_the_results": {"notes": ["DFT reaches this structure both by itself and after a learned potential has taken the relaxation's first steps. No distortion of lower symmetry was looked for, except any that an order of spins or orbitals brings, so the crystal may be unstable against one.", "The crystal's relaxation began in space group Pnma with 20 atoms in the primitive cell, and ended within 0.03 Å of the higher symmetry of space group Imma.", "Through its 12 O, Ca shares faces with 6 Ca and 8 Si, and corners with 12 Ca. Through its 6 O, Si shares faces with 8 Ca, and corners with 6 Si (Si–O–Si 170 to 173°).", "The crystal lies 194 meV per atom above another structure of this formula, a measured one (COD 9005777) in space group P-1. That structure has a formation energy of −3.277 eV per atom and 13.2 Å³ per atom, and is listed with 30 atoms in its primitive cell. On its own mesh of k-points, that structure's gap is 5.6 eV in r²SCAN.", "No moments survive from a start with parallel spins.", "The band gap is direct, at Γ."]}, "run_times": {"relaxation_and_ground_state": ["The learned potential PET-MAD, first guess at the structure, which DFT may not use (20 atoms): 14 s on 4 vCPUs (AMD EPYC).", "r²SCAN single point, 4 runs: from 8 s (10 atoms, 5×5×5 k-mesh, spin-polarised) to 18 s (20 atoms, 72 k-points, spin-polarised) on 4 vCPUs (AMD EPYC), summing to 49 s.", "r²SCAN relaxation, 2 runs (20 atoms): 8 s (216 k-points, 2 steps) and 11 s (72 k-points, 7 steps) on 16 vCPUs (AMD EPYC).", "r²SCAN relaxation, 2 runs: 6 s (10 atoms, 5×5×5 k-mesh, 2 steps) and 12 s (20 atoms, 36 k-points, 6 steps) on 4 vCPUs (AMD EPYC).", "r²SCAN single point with band energies, 2 runs (10 atoms, 5×5×5 k-mesh): 6 s (bands at 4 k-points) and 10 s (bands at 95 k-points) on 4 vCPUs (AMD EPYC).", "Together these used 12 vCPU-minutes."]}}